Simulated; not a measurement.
{"formula": "La4IrSn2", "space_group": "C2/m", "property": "orbital make-up of the electronic states", "method": {"name": "r²SCAN, with Löwdin's projections of the states", "program": "our DFT code", "known_error": "In our tests on 61 crystals, our DFT code and VASP agreed within 0.05 eV on a centre and 1 point on a share nine times in ten, but another choice of orbitals often changes a share by 10 to 60% of itself, and typically moves a centre by 0.1 eV, or by 0.3 for an early metal's d and 0.7 for a metal's p."}, "notes": ["Our DFT code projects the states on free atoms' orbitals, made orthogonal by Löwdin's method, and our own script averages over energy, so counts and shares are approximate.", "A shell's centre is the mean energy of the middle 80% of its filled states, over all its element's atoms, and its marks are the means around their 10% and 90% points. Its count includes its share of the bonds, so a formally empty shell has one too.", "Energies are from the Fermi level, and states are counted down to −12 eV, or −17 for La 5d, Sn 5s and Sn 5p. A shell may have gaps between its marks, so its centre is a mean and needn't be a level. Weight in a distant band can pull a mark far out, and the centre too.", "Densities of states are of both spins, and are converged to about 5%, except beside narrow peaks and in dips. Those at the Fermi level are averaged over about 0.1 eV, so beside a steep edge they take in its tail.", "The rest of the states lies in shells that aren't named, such as most elements' outer s, or in no orbital, as between the atoms. Most metals' empty p shells aren't projected on, so their neighbours' counts and shares take in part of that weight.", "The d shell of La is wide enough to take in part of the neighbours' states, so its weight in the filled states and at the Fermi level can be too high.", "The f shell of La is empty in the free atom, so its count is mixed in from other states, and its weight in the filled states and at the Fermi level depends much on the projection.", "These states are calculated without spin–orbit coupling, which would split Ir 5d and Sn 5p."], "values": {"filled_shells": {"La 5d": {"electrons_per_atom": 2.1, "centre_eV": -1.91, "lower_mark_eV": -4.6, "upper_mark_eV": -0.2}, "La 4f": {"electrons_per_atom": 0.2, "centre_eV": -1.72, "lower_mark_eV": -3.4, "upper_mark_eV": -0.2}, "Ir 5d": {"electrons_per_atom": 7.9, "centre_eV": -2.81, "lower_mark_eV": -3.2, "upper_mark_eV": -1.9}, "Sn 5s": {"electrons_per_atom": 1.4, "centre_eV": -7.12, "lower_mark_eV": -8.1, "upper_mark_eV": -5.2}, "Sn 5p": {"electrons_per_atom": 2.9, "centre_eV": -1.77, "lower_mark_eV": -3.6, "upper_mark_eV": -0.8}}, "states_at_the_fermi_level_per_eV_per_atom": 0.95, "mean_states_per_eV_per_atom_in_ranges_from_the_fermi_level": {"−1.5 to 0 eV": 0.7, "−0.3 to 0 eV": 0.72, "0 to 0.3 eV": 0.85, "0 to 1.5 eV": 0.98}, "shares_at_the_fermi_level_percent": {"La 5d": 67, "Sn 5p": 10, "La 4f": 6, "Ir 5d": 2, "Sn 5s": 1, "the rest": 14}, "states_at_the_fermi_level_per_eV_per_atom_of_its_element": {"La 5d": 1.11, "La 4f": 0.096, "Ir 5d": 0.16, "Sn 5s": 0.029, "Sn 5p": 0.33}}, "structure": {"cell": {"a": 11.928, "b": 4.78, "c": 8.912, "beta": 120.32}, "sites": [["La", "4i", 0.0729, 0, 0.3451], ["La", "4i", 0.3252, 0, 0.9413], ["Ir", "2a", 0, 0, 0], ["Sn", "4i", 0.3622, 0, 0.3498]], "relaxed_in": "r²SCAN", "starting_structure": "a calculated one from the Alexandria database"}, "ground_state": {"method": "r²SCAN", "program": "our DFT code", "energy_above_hull_meV_per_atom": 38, "magnetic_order": "none"}, "notes_on_the_results": {"notes": ["Within 1.5 eV of the Fermi level the density of states, per eV and atom and averaged over about 0.1 eV, is highest (1.48) at +1.40 eV. Within 1.5 eV of the Fermi level it is lowest (0.46) at −0.70 eV."]}, "run_times": {"this_property": ["Our DFT code, r²SCAN single point with density of states (7 atoms, 9×9×9 k-mesh, 16×16×16 k-mesh for the density of states): 89 s on 16 vCPUs (AMD EPYC)."]}}